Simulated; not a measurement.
{"formula": "Pu2F5", "space_group": "Ibam", "property": "band gap", "method": {"name": "HSE06, without phonons or spin–orbit coupling", "program": "The DFT code, with its own PAW data", "known_error": "We have no test on such magnets, and in our tests on four magnetic dioxides of actinides HSE06 missed the measured gap by 0.3 eV on average."}, "notes": ["HSE06 with spin–orbit coupling isn't set up here for magnets.", "Spin–orbit coupling, which is left out, splits a partly filled f shell, and may change this gap markedly.", "The remaining notes are on the crystal's structure and ground state.", "A partly filled 5f shell has several states in r²SCAN, and a calculation can end in one that is up to 0.1 eV per atom above the lowest, with another gap and another ranking of the magnetic orders. In our tests, r²SCAN's volumes for metals with moments on plutonium ran from 6% too small to 10% too large.", "The ground state's moments on plutonium are the spins alone, without the orbital moments that spin–orbit coupling brings. The real moments on plutonium, and their order, may be quite different, and in many such metals they vanish.", "DFT can miss strong correlation in the 5f bands of plutonium, so the real states at the Fermi level may be quite different.", "Without a U, r²SCAN can turn an insulating oxide or halide with moments into a metal.", "r²SCAN can give a metal moments that are too large, or that the real one lacks, and can choose the wrong order."], "structure": {"cell": {"a": 6.072, "b": 12.023, "c": 5.231}, "sites": [["Pu", "8j", 0.2425, 0.3779, 0], ["F", "4a", 0, 0, 0.25], ["F", "8g", 0, 0.2405, 0.25], ["F", "8j", 0.1522, 0.5794, 0]], "relaxed_in": "r²SCAN", "starting_structure": "a calculated one from the Alexandria database"}, "values": {"band_gap_eV": 0.2, "gap_type": null, "least_direct_gap_eV": null, "band_gap_with_spin_orbit_eV": null}, "ground_state": {"method": "r²SCAN", "program": "dft", "energy_above_hull_meV_per_atom": 0, "band_gap_eV": 0.0, "band_gap_with_spin_orbit_eV": 0.0, "magnetic_order": "antiferromagnetic"}, "notes_on_the_results": {"notes": ["The band edges were sought over the whole zone, but the least direct gap wasn't.", "HSE06's state is the lowest that the DFT code found in a search among other orbitals, spin states and valences, in the ground state's cell and magnetic order.", "It lies 1.3 meV per atom below the state that HSE06 reaches without a search, which has no gap.", "So the result hangs on a very small difference in energy.", "Its electrons have less symmetry than the structure, which wasn't relaxed in that state.", "A distortion would probably widen the gap.", "The search can miss a lower state, and doesn't try orders of the charges or orbitals that need a larger cell.", "The gap is from a k-mesh of 75 points, and changes by under 1% on one of 196."]}, "run_times": {"this_property": ["HSE06 single point (14 atoms, 75 k-points, spin-polarised): 6.9 min on 16 vCPUs (Intel Xeon).", "HSE06 search for a lower state of the electrons (14 atoms, 75 k-points, spin-polarised): 59 min on 16 vCPUs (Intel Xeon).", "HSE06 single point with a search for the band edges (14 atoms, 75 k-points, spin-polarised): 3.6 min on 16 vCPUs (Intel Xeon).", "HSE06 single point with a search for the band edges, on a denser k-mesh (14 atoms, 196 k-points, spin-polarised): 9.6 min on 16 vCPUs (Intel Xeon).", "Together these used 21 vCPU-hours."]}}